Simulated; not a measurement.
{"formula": "NiMn2S4", "space_group": "C2/m", "property": "relaxed structure and formation energy", "method": {"name": "r²SCAN", "program": "dft", "known_error": "On magnetic metals in our tests, it missed measured formation enthalpies by 0.08 eV per atom and volumes by 2% on average. Its competing phases and elements may have used any of our builds. Put on one zero, their energies agreed within 0.13 meV per atom in nine of ten, but about one magnetic run in fifty ended in another state."}, "notes": ["A learned potential took the relaxation's first steps, and DFT finished it. No distortion of lower symmetry was looked for, except any that an order of spins or orbitals brings, so the crystal may be unstable against one.", "The hull is built from a list of measured and predicted phases of these elements, in the same method. Most of those were relaxed by a learned potential and then loosely by DFT, which in a few left the potential's cell as it was.", "In our tests the cohesive energies of 22 transition metals missed by 0.4 eV per atom on average, and a compound carries its elements' errors in proportion.", "The states at the Fermi level are averaged over about 0.1 eV.", "A label such as S1 counts that element's sites, in the structure's order.", "Without a U, r²SCAN can turn an insulating sulfide or selenide with moments into a metal, as r²SCAN did GaV₄S₈ in our tests, though most such metals had no gap in HSE06 either.", "r²SCAN can give a metal moments that are too large, or that the real one lacks, and can choose the wrong order."], "values": {"formation_energy_eV_per_atom": -0.771, "energy_above_hull_meV_per_atom": 52, "cohesive_energy_eV_per_atom": 4.05, "band_gap_eV": 0.0, "states_at_fermi_level_per_eV_per_atom": 0.4, "unenhanced_sommerfeld_coefficient_mJ_per_K2_per_mol_of_atoms": 0.95, "density_g_per_cm3": 4.31, "volume_Å3_per_atom": 16.34, "magnetic_order": "ferrimagnetic", "kind_of_order_is_decided_in_this_method": true, "net_moment_μB_per_formula_unit": 6.0, "dimensions_of_bonding": 3, "is_polar": false, "nearest_neighbours_Å": {"Ni–S": 2.38, "Mn–S": 2.39}, "neighbours": {"Ni": "6 S (2 at 2.38 and 4 at 2.42 Å) and 2 Mn at 2.90 Å [NiS₆ octahedron]", "Mn": "6 S at 2.39 to 2.51 Å and 1 Ni at 2.90 Å [MnS₆ octahedron, angles 84 to 96°]", "S1": "1 Ni at 2.38 Å and 3 Mn (2 at 2.39 and 1 at 2.41 Å)", "S2": "3 Mn (1 at 2.42 and 2 at 2.51 Å) and 2 Ni at 2.42 Å"}, "shortest_distances_of_other_pairs_Å": {"Mn–Mn": 3.31, "Ni–Ni": 3.48}, "lowest_mixture_of_other_formulas": [{"formula": "MnS", "space_group": "F-43m", "share_of_atoms": 0.571, "formation_energy_eV_per_atom": -1.12, "structure_is_from": "the Materials Project"}, {"formula": "NiS2", "space_group": "Pa-3", "share_of_atoms": 0.429, "formation_energy_eV_per_atom": -0.429, "structure_is_from": "the Materials Project"}], "energy_above_that_mixture_meV_per_atom": 52}, "structure": {"cell": {"a": 12.307, "b": 3.484, "c": 5.991, "beta": 117.04}, "sites": [["Ni", "2a", 0, 0, 0], ["Mn", "4i", 0.2636, 0, 0.2792], ["S", "4i", 0.118, 0, 0.4441], ["S", "4i", 0.3691, 0, 0.0237]], "relaxed_in": "r²SCAN", "before_relaxation": {"source": "a calculated one from the Alexandria database", "space_group": "C2/m", "cell": {"a": 12.293, "b": 3.392, "c": 5.812, "beta": 117.9}, "sites": [["Ni", "2a", 0, 0, 0], ["Mn", "4i", 0.2577, 0, 0.2739], ["S", "4i", 0.1203, 0, 0.4497], ["S", "4i", 0.3686, 0, 0.029]]}}, "notes_on_the_results": {"notes": ["Through its 6 S, Ni shares faces with 2 Mn, edges with 2 Ni, and corners with 12 Mn. Through its 6 S, Mn shares a face with 1 Ni, edges with 6 Mn, and corners with 6 Ni.", "The formation energy is relative to ferromagnetic fcc Ni, antiferromagnetic δ-Mn (lower in r²SCAN than its usual form) and orthorhombic S₈.", "Another structure of this formula, one built by analogy with a form of NiCo₂S₄, in space group Fd-3m, lies 50 meV per atom below the crystal. That structure has a formation energy of −0.821 eV per atom and 16.9 Å³ per atom, and is listed with 14 atoms in its primitive cell. On its own mesh of k-points, that structure's gap is zero in r²SCAN (a full calculation may find another magnetic order, and a gap that differs by about 1 eV).", "The MnS in the mixture lies 45 meV per atom below its usual form, which is in space group Fm-3m (COD 9008675).", "The relaxed crystal is itself among the listed phases, one built by analogy."]}, "run_times": {"relaxation_and_ground_state": ["The learned potential PET-OMat, first guess at the structure, which DFT may not use (7 atoms): 8 s on 4 vCPUs (AMD EPYC).", "r²SCAN single point (7 atoms, 96 k-points, spin-polarised): 2.1 min on 4 vCPUs (Intel Xeon).", "r²SCAN relaxation, 3 runs (spin-polarised): from 27 s (7 atoms, 384 k-points, 8 steps) to 45 s (14 atoms, 225 k-points, 6 steps) on 16 vCPUs (Intel Xeon), summing to 1.7 min.", "r²SCAN single point, 5 runs (7 atoms, spin-polarised, light settings): from 14 s (288 k-points) to 24 s (300 k-points) on 4 vCPUs (Intel Xeon), summing to 96 s.", "r²SCAN single point, 15 runs (spin-polarised): from 7 s (14 atoms, 180 k-points, light settings) to 33 s (14 atoms, 150 k-points, light settings) on 16 vCPUs, summing to 4.5 min.", "r²SCAN single point with band energies, 3 runs (7 atoms, 784 k-points, spin-polarised): from 20 s (bands at 30 k-points) to 34 s (bands at 541 k-points) on 16 vCPUs (Intel Xeon), summing to 76 s.", "Together these used 2.2 vCPU-hours."]}}